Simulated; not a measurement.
{"formula": "SrTiV2O8", "space_group": "P-3m1", "property": "orbital make-up of the electronic states", "method": {"name": "r²SCAN, with Löwdin's projections of the states", "program": "our DFT code", "known_error": "In our tests on 61 crystals, our DFT code and VASP agreed within 0.05 eV on a centre and 1 point on a share nine times in ten, but another choice of orbitals often changes a share by 10 to 60% of itself, and typically moves a centre by 0.1 eV, or by 0.3 for an early metal's d and 0.7 for a metal's p."}, "notes": ["Our DFT code projects the states on free atoms' orbitals, made orthogonal by Löwdin's method, and our own script averages over energy, so counts and shares are approximate.", "A shell's centre is the mean energy of the middle 80% of its filled states, over all its element's atoms, and its marks are the means around their 10% and 90% points. Its count includes its share of the bonds, so a formally empty shell has one too.", "What a shell has below the lowest energy that is counted, as in the 2s bands of N, O and F, is left out, so its count can be short.", "Energies are from the valence-band top, and states are counted down to −12 eV. A shell may have gaps between its marks, so its centre is a mean and needn't be a level. Weight in a distant band can pull a mark far out, and the centre too.", "The shares of the highest filled and the lowest empty state are means over any states that are degenerate with them. Those within 0.3 eV can differ, since a flatter band nearby can outweigh that state.", "The rest of the states lies in shells that aren't named, such as most elements' outer s, or in no orbital, as between the atoms. Most metals' empty p shells aren't projected on, so their neighbours' counts and shares take in part of that weight.", "The empty d shell of Sr is projected on for the shares, and not for the counts.", "The d shell of Sr is wide enough to take in part of the neighbours' states, so its weight in the filled states can be too high.", "The remaining notes are on the crystal's structure and ground state.", "In our tests on thirteen oxides of pentavalent V, the gap in r²SCAN was from 13% narrower than the measured one to 30% wider, and more often wider."], "caution": "The crystal's structure or ground state is in some doubt; see the notes after the results.", "values": {"filled_shells": {"Ti 3d": {"electrons_per_atom": 1.9, "centre_eV": -3.52, "lower_mark_eV": -4.4, "upper_mark_eV": -1.7}, "V 3d": {"electrons_per_atom": 2.9, "centre_eV": -3.18, "lower_mark_eV": -4.3, "upper_mark_eV": -1.8}, "O 2p": {"electrons_per_atom": 4.8, "centre_eV": -2.2, "lower_mark_eV": -4.1, "upper_mark_eV": -0.5}}, "shares_within_0.3_eV_of_the_valence_band_top_percent": {"O 2p": 98, "V 3d": 1, "the rest": 1}, "shares_within_0.3_eV_of_the_conduction_band_bottom_percent": {"Ti 3d": 49, "V 3d": 40, "O 2p": 9, "Sr 4d": 1, "the rest": 2}, "shares_of_the_highest_filled_state_percent": {"O 2p": 100}, "shares_of_the_lowest_empty_state_percent": {"Ti 3d": 50, "V 3d": 44, "O 2p": 5, "Sr 4d": 1, "the rest": 1}}, "structure": {"cell": {"a": 5.493, "c": 6.694}, "sites": [["Sr", "1a", 0, 0, 0], ["Ti", "1b", 0, 0, 0.5], ["V", "2d", "1/3", "2/3", 0.2431], ["O", "2d", "1/3", "2/3", 0.9987], ["O", "6i", 0.1599, 0.8401, 0.3207]], "relaxed_in": "r²SCAN", "starting_structure": "a calculated one from the Alexandria database"}, "ground_state": {"method": "r²SCAN", "program": "our DFT code", "energy_above_hull_meV_per_atom": 17, "magnetic_order": "none"}, "notes_on_the_results": {"notes": ["The remaining notes are on the crystal's structure and ground state.", "The crystal lies 17 meV per atom above another structure of this formula, one built by analogy with a form of SrTiP₂O₈, in space group C2/c."]}, "run_times": {"this_property": ["Our DFT code, r²SCAN single point with density of states, 2 runs (12 atoms, 144 k-points, 1,296-point k-mesh for the density of states): 11 to 14 s each on 16 vCPUs (AMD EPYC).", "Of these, the runs added for the analysis of the shells (methods run: r²SCAN) used 2.9 vCPU-minutes.", "Of these, the runs added for the analysis of the band edges (methods run: r²SCAN) used 3.7 vCPU-minutes.", "A calculation may also rest on runs that weren't added for it."]}}